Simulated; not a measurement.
{"material": "amorphous Bi₅₈Nb₃₅Ti₇ oxide", "nominal_atomic_percent": {"Bi": 20.1, "Nb": 12.13, "O": 65.34, "Ti": 2.43}, "how_its_cells_were_made": "The learned potential PET-MAD-S 1.6 cooled 6 melts of about 100 atoms (starting temperature 3400 to 4100 K) at 74 to 90 K/ps, with its pressure corrected to DFT's, to 45% of their starting temperature, and then to 300 K in a few ps. VASP, in r²SCAN+rVV10 without spin, then relaxed each glass's atoms and volume at 0 K. Springs kept the hot anions from pairing. So fast a quench leaves more disorder than a real glass has, and the composition may really crystallise or unmix.", "cell": "Number 2 of 6. One cell's values scatter about the glass's.", "atoms_in_the_cell": {"Bi": 20, "Nb": 12, "O": 66, "Ti": 3}, "structure": {"method": "A learned potential's quench, last relaxed in r²SCAN+rVV10 by our DFT code.", "cubic_cell_side_angstrom": 11.466, "positions_angstrom": {"Bi": [[0.44, 7.31, 2.71], [10.67, 5.4, 5.32], [7.29, 9.59, 9.68], [1.1, 10.76, 1.91], [10.15, 9.49, 4.62], [10.49, 1.96, 4.65], [1.97, 1.5, 10.08], [4.37, 5.12, 3.09], [1.44, 7.96, 6.77], [6.34, 10.52, 5.9], [6.86, 2.4, 5.37], [7.68, 0.35, 2.87], [2.25, 3.97, 6.28], [6.8, 8.35, 2.67], [7.68, 1.86, 8.82], [9.32, 5.64, 0.14], [3.65, 7.81, 10.03], [10.41, 10.96, 7.92], [1.51, 4.94, 11.18], [3.81, 1.18, 2.98]], "Nb": [[6.69, 2.54, 0.84], [7.9, 7.58, 6.35], [6.84, 6.21, 9.43], [8.04, 4.59, 3.0], [4.27, 11.09, 8.42], [0.19, 8.49, 10.6], [4.77, 6.9, 6.26], [9.91, 6.58, 8.5], [5.07, 10.46, 0.68], [10.18, 2.09, 0.66], [10.87, 3.08, 8.5], [1.93, 11.37, 5.62]], "O": [[11.02, 5.1, 8.74], [6.55, 1.07, 7.1], [4.33, 5.35, 5.4], [5.84, 2.62, 10.67], [4.37, 7.21, 2.94], [10.0, 2.87, 10.19], [0.29, 11.45, 4.53], [9.17, 5.98, 2.35], [3.04, 10.03, 9.12], [3.7, 1.37, 8.86], [5.41, 4.2, 1.07], [8.22, 9.43, 6.6], [2.55, 3.73, 4.16], [1.09, 10.34, 6.93], [10.74, 9.11, 2.56], [11.45, 3.65, 6.52], [5.43, 10.95, 10.35], [6.91, 2.88, 2.91], [1.24, 7.55, 9.46], [11.35, 3.87, 3.72], [5.78, 7.84, 9.67], [8.5, 11.43, 9.01], [7.38, 6.5, 11.28], [8.85, 3.92, 4.56], [0.08, 1.21, 8.51], [8.22, 1.51, 0.32], [3.55, 8.26, 5.32], [1.95, 1.66, 5.97], [8.1, 7.68, 8.44], [3.84, 11.05, 6.57], [9.01, 5.93, 6.83], [5.14, 9.74, 2.94], [4.3, 8.85, 0.44], [5.92, 0.79, 4.3], [1.75, 1.8, 2.41], [1.29, 3.27, 9.17], [0.2, 7.08, 0.59], [8.43, 1.05, 4.89], [5.92, 10.0, 8.04], [3.55, 5.75, 10.93], [11.24, 0.71, 0.29], [10.83, 9.9, 9.61], [0.0, 3.5, 0.98], [7.83, 9.86, 3.77], [1.28, 9.61, 0.12], [1.32, 5.88, 5.91], [6.24, 8.02, 5.34], [5.53, 4.9, 9.44], [6.58, 5.57, 3.5], [3.38, 11.32, 1.34], [5.71, 0.97, 1.47], [8.46, 5.23, 9.3], [6.39, 6.39, 7.22], [2.94, 10.87, 3.99], [3.01, 3.18, 11.16], [9.29, 2.45, 7.53], [8.99, 7.55, 4.8], [6.89, 9.87, 1.02], [9.92, 7.46, 10.23], [8.26, 3.89, 1.09], [3.73, 6.99, 7.75], [2.14, 4.99, 1.82], [2.06, 8.72, 2.6], [0.43, 8.28, 4.9], [9.9, 1.66, 2.54], [10.77, 7.83, 7.41]], "Ti": [[4.58, 4.14, 10.91], [3.64, 8.78, 3.54], [1.33, 3.54, 2.7]]}}, "density": {"method": "The volume that VASP's r²SCAN+rVV10 gave after the learned potential's quench.", "known_error": "It was 4% from the measured density (root mean square) in 45 oxide glasses and dense films.", "g_per_cm3": 7.15}, "thermal_conductivity": {"method": "Calculated by the harmonic theory of Allen and Feldman, in r²SCAN+rVV10 without spin, by our plane-wave PAW DFT code. That relaxed the cell's atoms again at its volume, to 0.003 eV/Å, and found its force constants by perturbation theory, at 500 eV and Γ. They were interpolated to 4×4×4 wavevectors, with the long-ranged forces of the Born charges. A mode's diffusivity sums its couplings to the others by the heat flux, and we gave that sum's delta function a Gaussian's standard deviation of 0.92 meV, which is four spacings of the lower half of the modes. The modes have Bose–Einstein statistics, and the structure is frozen at every temperature. Anharmonicity, the long free paths of sound waves, any electrons' heat and a film's interfaces are left out.", "known_error": "It usually reads low, and it failed its check on films. For about 55 bulk oxide glasses at room temperature, it gave a median 0.8 of the measured value, and 0.65 to 1.1 for eight in ten. About a quarter of those were measured as diffusivities, which we multiplied by our own heat capacities. For 19 oxide and nitride films the median was 0.8 too, but that range was 0.5 to 1.6, and it predicted the changes between one laboratory's films no better than assuming none. In–Zn and In–Ga–Zn oxides read 0.45 to 0.75, and no oxide of Hf or Zr could be checked. Other temperatures are nearly unchecked, and the cold values can be much lower still, as Si₃N₄'s was at 100 K.", "at_300_k_w_per_m_k": 0.618, "along_x_y_and_z_at_300_k_w_per_m_k": [0.652, 0.585, 0.616], "by_temperature_w_per_m_k": {"100 K": 0.314, "150 K": 0.43, "200 K": 0.515, "250 K": 0.575, "300 K": 0.618, "400 K": 0.671, "500 K": 0.7, "600 K": 0.717}}, "dielectric_response": {"method": "Perturbation theory in r²SCAN+rVV10 by our DFT code, on a shifted 2×2×2 mesh, with the ions' part from the harmonic modes at Γ. One soft mode can dominate that part in a cell.", "known_error": "These weren't themselves checked against measurements. In 356 oxide cells both constants were a median 2% above those of a method in VASP, whose static constant erred by about 25% against measured oxides. That one was 1.6 to 1.8 times too high for five of nine films with much La or Zr, and only 0.4 to 0.6 of the four highest measured constants, those of Nb₂O₅, SrTa₂O₆, LaLuO₃ and a bismuth borate.", "electronic_dielectric_constant": 5.23, "static_dielectric_constant": 36.3, "mean_born_charges_e": {"Bi": 4.44, "Nb": 5.85, "O": -2.63, "Ti": 4.9}}, "run_times": ["r²SCAN+rVV10 relaxation, perturbation theory with a field and Allen–Feldman sums in our DFT code (101 atoms): 819 s on 16 vCPUs (AMD EPYC)."]}